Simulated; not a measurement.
{"formula": "CaNb2Al4", "space_group": "I4/mmm", "property": "relaxed structure and formation energy", "method": {"name": "r²SCAN", "program": "dft", "known_error": "On alloys and other crystals with few anions or none in our tests, it missed measured formation enthalpies by 0.05 eV per atom and volumes by 1.5% on average. Its competing phases and elements may have used any of our builds. Put on one zero, their energies agreed within 0.13 meV per atom in nine of ten, but about one magnetic run in fifty ended in another state."}, "notes": ["A learned potential took the relaxation's first steps, and DFT finished it. No distortion of lower symmetry was looked for, except any that an order of spins or orbitals brings, so the crystal may be unstable against one.", "The hull is built from a list of measured and predicted phases of these elements, in the same method. Most of those were relaxed by a learned potential and then loosely by DFT, which in a few left the potential's cell as it was.", "In our tests the cohesive energies of 22 transition metals missed by 0.4 eV per atom on average, and a compound carries its elements' errors in proportion.", "The states at the Fermi level are averaged over about 0.1 eV.", "The formation energy is relative to fcc Ca, bcc Nb and fcc Al.", "Our list of phases has no other structure of this formula, so none was compared."], "values": {"formation_energy_eV_per_atom": -0.323, "energy_above_hull_meV_per_atom": 72, "cohesive_energy_eV_per_atom": 4.51, "band_gap_eV": 0.0, "states_at_fermi_level_per_eV_per_atom": 0.77, "unenhanced_sommerfeld_coefficient_mJ_per_K2_per_mol_of_atoms": 1.82, "density_g_per_cm3": 4.21, "volume_Å3_per_atom": 18.79, "magnetic_order": "none", "dimensions_of_bonding": 3, "is_polar": false, "nearest_neighbours_Å": {"Nb–Nb": 2.68, "Al–Al": 2.75, "Ca–Al": 3.01}, "neighbours": {"Ca": "12 Al (4 at 3.01 and 8 at 3.31 Å)", "Nb": "2 Nb at 2.68 Å and 8 Al at 2.87 Å", "Al": "4 Al (2 at 2.75 and 2 at 2.89 Å), 4 Nb at 2.87 Å and 3 Ca (1 at 3.01 and 2 at 3.31 Å)"}, "shortest_distances_of_other_pairs_Å": {"Ca–Nb": 3.75}, "lowest_mixture_of_other_formulas": [{"formula": "NbAl3", "space_group": "I4/mmm", "share_of_atoms": 0.6, "formation_energy_eV_per_atom": -0.481, "structure_is_from": "the Materials Project"}, {"formula": "Nb2Al", "space_group": "P4_2/mnm", "share_of_atoms": 0.204, "formation_energy_eV_per_atom": -0.349, "structure_is_from": "the Materials Project"}, {"formula": "Ca8Al3", "space_group": "P-1", "share_of_atoms": 0.196, "formation_energy_eV_per_atom": -0.185, "structure_is_from": "the Materials Project"}], "energy_above_that_mixture_meV_per_atom": 72}, "structure": {"cell": {"a": 7.002, "c": 5.366}, "sites": [["Ca", "2a", 0, 0, 0], ["Nb", "4d", 0, 0.5, 0.25], ["Al", "8h", 0.3037, 0.3037, 0]], "relaxed_in": "r²SCAN", "before_relaxation": {"source": "a calculated one from the Alexandria database", "space_group": "I4/mmm", "cell": {"a": 7.004, "c": 5.417}, "sites": [["Ca", "2a", 0, 0, 0], ["Nb", "4d", 0, 0.5, 0.25], ["Al", "8h", 0.3037, 0.3037, 0]]}}, "notes_on_the_results": {"notes": ["No lower state came from starting with parallel or opposed spins."]}, "run_times": {"relaxation_and_ground_state": ["The learned potential PET-MAD, first guess at the structure, which DFT may not use (7 atoms): 11 s on 4 vCPUs (AMD EPYC).", "r²SCAN single point, 9 runs: from 8 s (7 atoms, 9×9×9 k-mesh) to 24 s (14 atoms, 128 k-points, spin-polarised, light settings) on 4 vCPUs, summing to 2.0 min.", "r²SCAN single point (14 atoms, 128 k-points, spin-polarised, light settings): 11 s on 16 vCPUs (AMD EPYC).", "r²SCAN relaxation (7 atoms, 7×7×7 k-mesh, 5 steps): 13 s on 4 vCPUs (AMD EPYC).", "r²SCAN relaxation (7 atoms, 9×9×9 k-mesh, 4 steps): 8 s on 16 vCPUs (AMD EPYC).", "r²SCAN single point with band energies (7 atoms, 320 k-points, bands at 150 k-points): 17 s on 4 vCPUs (AMD EPYC).", "Together these used 16 vCPU-minutes."]}}